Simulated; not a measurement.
{"formula": "Ce2Br3Cl2", "space_group": "C2/m", "property": "refractive index and optical absorption", "method": {"name": "r²SCAN+U by independent particles, moved to HSE06's gap, without excitons, local fields, phonons or spin–orbit coupling", "program": "dft"}, "notes": ["The remaining notes are on the crystal's structure and ground state.", "In our tests on UO₂, CeO₂ and CeF₃, the gap in r²SCAN+U was about 1 to 3 eV too narrow (against the measured gaps in Chen and Kaltsoyannis, J. Phys. Chem. C 126, 11426, 2022; Lukens et al., Chemical Science, 2023; and Itoh et al., Journal of Luminescence, 2009).", "r²SCAN+U can choose the wrong magnetic order, or give one to a crystal that really has none."], "caution": "Some of these results are doubtful; see the notes after them.", "values": {"refractive_index_at_589_nm": null, "onset_of_direct_absorption_at_1_per_μm_eV": null}, "structure": {"cell": {"a": 12.964, "b": 4.267, "c": 8.137, "beta": 107.89}, "sites": [["Ce", "4i", 0.3225, 0, 0.7927], ["Br", "2a", 0, 0, 0], ["Br", "4i", 0.1293, 0, 0.4495], ["Cl", "4i", 0.3197, 0, 0.1649]], "relaxed_in": "r²SCAN+U (U = 1 eV on Ce)", "starting_structure": "a calculated one from the Alexandria database"}, "ground_state": {"method": "r²SCAN+U", "program": "dft", "energy_above_hull_meV_per_atom": 8, "magnetic_order": "antiferromagnetic"}, "notes_on_the_results": {"notes": ["The unshifted direct gap is under 0.15 eV. The dipoles grow as one over that gap, and a shift doesn't shrink them, so the absorption near the edge can be far too high. So none of the figures in these notes is given as a value.", "Optical spectrum by independent particles, in the DFT code with r²SCAN+U, without excitons, local fields, phonons or spin–orbit coupling. Every transition is moved up by 0.35 eV, which makes the least direct gap 0.42 eV, as in HSE06. The band gap in HSE06 is 0.33 eV, and without phonons nothing is absorbed between the two.", "The transition across r²SCAN+U's least direct gap is forbidden or nearly so: its Kane energy 2|p|²/m is under 0.01 eV. No transition at that point up to 3.0 eV higher has a mean Kane energy of 1 eV. But absorption is strong just above that gap, from transitions at other k-points, so this one doesn't describe the edge, which is given no Kane energy.", "Averaged over polarisations, absorption reaches 1 per μm (10⁴ cm⁻¹) at 0.42 eV, which is 0.09 eV above the band gap of 0.33 eV, and 10 per μm at 0.44 eV. At 589 nm (2.10 eV) it is 2.9 per μm.", "The polarisations' onsets lie close together: their spread, from where one reaches 1 per μm to where all do, is 0.03 eV.", "Up to 7 eV, the mean ε₂, smoothed by 0.1 eV, has peaks of 16 at 0.5 eV, 5.8 at 0.9 eV and 0.48 at 2.5 eV.", "With the ions held, the mean permittivity is 11.32 in the static limit, for a long-wave index of 3.36 and a birefringence of 2.488. At 589 nm the mean refractive index is 1.77 (1.45 at 39° from a, 1.88 along b and 1.96 at 21° from c), with a birefringence of 0.506. That photon's energy lies above the direct gap, so the index there is the real part of a complex one, and can change fast with the wavelength. The mean index rises by 0.1581 from 656 to 486 nm, for an Abbe number of 4.9, which doesn't count, since the crystal absorbs at or near those wavelengths.", "Sunlight (AM1.5G) offers 68.3 mA/cm² above the band gap of 0.33 eV, of which a film 500 nm thick on a mirror, with no reflection at its front, absorbs 60.9 by direct transitions. With only the radiative loss of a perfect absorber with that gap, the film's efficiency would be 5.7%.", "The shift exceeds the gap that it corrects, so the strength of the absorption near the edge is uncertain. In a magnet one shift for all transitions is crude, and those within an ion's own shell, which colour many such crystals, are missing. Its magnetic order, with its orbitals, has less symmetry than the given structure, and so adds to any difference between polarisations. Domains, or warmth, would average that part out. r²SCAN+U misplaces the f levels of Ce, so the transitions from or to them are unreliable.", "The remaining notes are on the crystal's structure and ground state.", "Against the structure on which the magnetic orders were first compared, the lowest one's relaxation strains the crystal by up to 1.3%."], "on_the_method": {"known_error": "Our tests don't cover a spectrum that fails its checks."}}, "run_times": {"this_property": ["HSE06 single point with band energies, with its SCF unconverged, 2 runs (14 atoms, 18 k-points, bands at 7 k-points, spin-polarised): 77 to 97 s each on 16 vCPUs.", "PBEsol+U single point, with its SCF unconverged (14 atoms, 12 k-points, spin-polarised): 6.3 min on 4 vCPUs (Intel Xeon).", "PBEsol+U single point, 2 runs (14 atoms, 12 k-points, spin-polarised): 62 s to 4.8 min each on 4 vCPUs (Intel Xeon).", "PBEsol+U search for the lowest filling of the orbitals (14 atoms, 12 k-points, spin-polarised, light settings): 5.0 min on 4 vCPUs (Intel Xeon).", "HSE06 single point with band energies, 3 runs (14 atoms, 18 k-points, spin-polarised): from 69 min (bands at 15 k-points) to 2.4 h (bands at 7 k-points) on 16 vCPUs, summing to 5.5 h.", "r²SCAN+U single point with independent-particle optics, with its SCF unconverged, 2 runs (14 atoms, 240 k-points, spin-polarised): 6.5 min (1 k-point for the optics, 67 empty bands) and 10 min (123 empty bands) on 16 vCPUs (Intel Xeon).", "r²SCAN+U single point with independent-particle optics, 2 runs (14 atoms, 240 k-points, spin-polarised): 9.9 min (1 k-point for the optics, 67 empty bands) and 44 min (123 empty bands, k·p interpolation between the k-points) on 32 vCPUs (Intel Xeon).", "Together these used 123 vCPU-hours."]}}